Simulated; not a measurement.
{"subject": "Diffusion of V along the coincidence interface of Cu(111) with Ta-terminated WC-type TaN(0001)", "series": ["Solutes and the host's own atoms diffusing along the coincidence interface of Cu(111) with Ta-terminated WC-type TaN(0001), in which the moving element changes", "Diffusion of V along interfaces of Cu (fcc), in which the liner or cap changes"], "method": "Plane-wave PAW r²SCAN, at a cutoff of 510 eV, with no spin–orbit coupling, zero-point energy, tunnelling or entropy. The periodic cell has 147 sites and one defect, 8.8 Å from its images. Its size is fixed, as are the atoms at its second interface, 14.7 Å away through the Cu and 11.0 Å on the other side. The perfect crystal's cell has 108 sites, and meshes that are about as dense. A learned potential proposed the defect's forms and the hops between them, some of several atoms at once, from 4.5 Å into the Cu, where heights are negative, to 1.0 Å beyond the interface. The guest wasn't tried on the sites of the TaN or inside that, where it may lie lower. An optimiser of ours then relaxed on r²SCAN's forces the forms that might be lowest, and the forms and saddles of the lowest routes, aiming at 0.03 eV/Å, on 6 k-points and with a Gaussian smearing of 0.25 eV. It passed by those of the host's hops that the potential, corrected by the case's DFT results, put about 0.3 eV or more under their route's top. Hops in which atoms pass from site to site in a ring round the cell were left out. Each relaxed hop was traced from end to end, in steps that move no atom by more than about 1 Å, so a short one may have no points but its ends and its top. No frequencies were calculated. Each energy is a single point on 33 k-points, with a search for lower electronic states, extrapolated from a smearing of 0.15 eV. There the program solves a few k-points and interpolates to the rest, and the search's trials take a coarser mesh. The other methods are such single points on r²SCAN's deciding structures, on 33 k-points, scaled to their own volume of Cu: PBEsol (480 eV, lengths × 0.9964) and RPBE (480 eV, lengths × 1.0269). Lengths, charges and moments are r²SCAN's. A route is a chain of hops that carries V on without end, at least partly along the named direction, and its migration barrier is its highest point over that defect's lowest form. A guest and its vacancy or extra atom travel together, within about half the cell's width, so routes on which they part are left out. Each activation energy counts from the lowest state in its own cell, so where the interface binds the mover it can have a higher one than the crystal and still carry more. An activation energy adds the cost of forming that defect from the lowest state of V in the same cell, with the host's atoms taken from or given to the perfect crystal.", "known_errors": "In random cases without a gap, a second search, twice as hard and on another potential, changed the easiest direction's value by 0.03 eV on average (2% of the mean value), and by over 0.1 eV in 4 of 32, and the other direction's by 0.02 eV on average (1% of the mean value), and by over 0.1 eV in 3 of 32. In tests, mostly of metals' grain boundaries, a new search in a cell of about twice the area changed the easiest direction's value by 0.15 eV on average (8% of the mean value), and by over 0.1 eV in 7 of 12, and the other direction's by 0.13 eV on average (6% of the mean value), and by over 0.1 eV in 3 of 11. One ordered boundary or interface at 0 K isn't a real one, which is more disordered and has many routes.", "lab_check": "This sort missed its lab check, of activation energies along wires' interfaces. Differences between liners or caps were off by 0.39 eV, or 128% of their measured size. Real liners and caps are often amorphous, and ours are crystals.", "clean_interface": {"method": "r²SCAN", "surface_cells_of_wire_and_partner": [4, 3], "angle_between_their_shortest_lattice_vectors_deg": 30.0, "wire_strain_percent": 0, "partner_principal_strains_percent": [-0.6, -0.6], "wire_thickness_A": 14.7, "partner_thickness_A": 11.0, "wire_atoms_in_a_full_layer": 12, "wire_atoms_added_at_the_interface": 0, "wires_outer_layers": [{"atoms": 12, "spacing_from_the_partners_first_layer_A": 2.31}], "pairs_across_the_interface": {"Cu-N": {"shortest_A": 3.84}, "Cu-Ta": {"shortest_A": 2.54, "within_3.62_A": {"pairs_per_nm2": 54.2, "mean_A": 2.9}}}, "work_of_separation_J_m2": 3.86, "work_of_parting_one_layer_within_the_wire_J_m2": 3.1, "found_by": "learned potentials' searches over translations and the number of the wire's atoms, with the lowest forms relaxed in r²SCAN. The orientation and termination were chosen, and the interface was kept sharp."}, "in_the_perfect_crystal": [{"defect": "V on a site", "searched": {"PET-MAD": {"starts": 5, "forms": 1}, "r²SCAN": {"forms": 1}}, "forms": [{"form": "A", "V": {"neighbours_A": {"Cu": [2.56, 2.56, 2.56, 2.56, 2.56, 2.56, 2.56, 2.56, 2.56, 2.56, 2.56, 2.56]}, "next_atom_beyond_those_A": 3.57, "Voronoi_volume_A3": 11.9, "from_the_nearest_Cu_site_A": 0.0, "Bader_charge_e": 1.01, "moment_muB": 2.01}, "over_the_lowest_form_eV": {"r²SCAN": 0.0}}], "lowest_form_over_the_lowest_state_of_V_here_eV": {"r²SCAN": 0.0, "PBEsol": 0.0, "RPBE": 0.0}}, {"defect": "V in place of Cu, with one Cu vacancy", "searched": {"PET-MAD": {"starts": 20, "forms": 4, "paths": 25}, "r²SCAN": {"forms": 8, "paths": 3, "further_tops_looked_at": 4}}, "forms": [{"form": "A", "V": {"neighbours_A": {"Cu": [2.56, 2.56, 2.56, 2.56, 2.56, 2.56, 2.56, 2.57, 2.57, 2.57, 2.57, 2.57]}, "next_atom_beyond_those_A": 3.56, "Voronoi_volume_A3": 11.9, "from_the_nearest_Cu_site_A": 0.01, "Bader_charge_e": 1.01, "moment_muB": 2.01}, "emptiest_Cu_site_before_it_was_emptied": {"neighbours_A": {"Cu": [2.53, 2.53, 2.53, 2.53, 2.53, 2.53, 2.53, 2.53, 2.53, 2.53, 2.53, 2.53]}, "next_atom_beyond_those_A": 3.58, "Voronoi_volume_A3": 11.4}, "nearest_atom_to_that_site_now_A": 2.49, "V_to_that_A": 6.69, "over_the_lowest_form_eV": {"r²SCAN": 0.0}}, {"form": "B", "V": {"neighbours_A": {"Cu": [2.55, 2.56, 2.56, 2.56, 2.56, 2.56, 2.57, 2.57, 2.57, 2.57, 2.58, 2.59]}, "next_atom_beyond_those_A": 3.55, "Voronoi_volume_A3": 11.9, "from_the_nearest_Cu_site_A": 0.02, "Bader_charge_e": 1.01, "moment_muB": 2.02}, "emptiest_Cu_site_before_it_was_emptied": {"neighbours_A": {"Cu": [2.53, 2.53, 2.53, 2.53, 2.53, 2.53, 2.53, 2.53, 2.53, 2.53, 2.53, 2.53]}, "next_atom_beyond_those_A": 3.58, "Voronoi_volume_A3": 11.4}, "nearest_atom_to_that_site_now_A": 2.45, "V_to_that_A": 5.04, "over_the_lowest_form_eV": {"r²SCAN": 0.03}}, {"form": "C", "V": {"neighbours_A": {"Cu": [2.52, 2.52, 2.52, 2.52, 2.56, 2.56, 2.61, 2.61, 2.61, 2.61, 2.64]}, "next_atom_beyond_those_A": 3.42, "Voronoi_volume_A3": 13.1, "from_the_nearest_Cu_site_A": 0.14, "Bader_charge_e": 1.01, "moment_muB": 2.14}, "emptiest_Cu_site_before_it_was_emptied": {"neighbours_A": {"Cu": [2.53, 2.53, 2.53, 2.53, 2.53, 2.53, 2.53, 2.53, 2.53, 2.53, 2.53, 2.53]}, "next_atom_beyond_those_A": 3.58, "Voronoi_volume_A3": 11.4}, "nearest_atom_to_that_site_now_A": 2.39, "V_to_that_A": 2.39, "over_the_lowest_form_eV": {"r²SCAN": 0.03}}, {"form": "D", "V": {"neighbours_A": {"Cu": [2.55, 2.55, 2.55, 2.55, 2.56, 2.56, 2.56, 2.56, 2.56, 2.56, 2.56, 2.56]}, "next_atom_beyond_those_A": 3.56, "Voronoi_volume_A3": 11.8, "from_the_nearest_Cu_site_A": 0.0, "Bader_charge_e": 1.01, "moment_muB": 2.01}, "emptiest_Cu_site_before_it_was_emptied": {"neighbours_A": {"Cu": [2.53, 2.53, 2.53, 2.53, 2.53, 2.53, 2.53, 2.53, 2.53, 2.53, 2.53, 2.53]}, "next_atom_beyond_those_A": 3.58, "Voronoi_volume_A3": 11.4}, "nearest_atom_to_that_site_now_A": 2.49, "V_to_that_A": 3.58, "over_the_lowest_form_eV": {"r²SCAN": 0.05}}], "lowest_form_over_the_lowest_state_of_V_here_eV": {"r²SCAN": 1.14, "PBEsol": 1.24, "RPBE": 0.99}, "main_hops": [{"hop": 1, "between_forms": ["C", "C"], "atoms_that_move_A": [["V", 2.26]], "V_at_the_top": {"neighbours_A": {"Cu": [2.4, 2.4, 2.4, 2.4, 2.75, 2.75, 2.75, 2.75]}, "next_atom_beyond_those_A": 3.28, "Voronoi_volume_A3": 14.9, "Bader_charge_e": 1.05, "moment_muB": 2.29}, "top_over_its_two_ends_eV": {"r²SCAN": [0.59, 0.59]}, "top_over_the_lowest_form_eV": {"r²SCAN": 0.62}}, {"hop": 2, "between_forms": ["D", "C"], "atoms_that_move_A": [["Cu", 2.43]], "Cu_at_the_top": {"neighbours_A": {"Cu": [2.33, 2.33, 2.35, 2.35, 2.68, 2.73, 2.75], "V": [2.71]}, "next_atom_beyond_those_A": 3.27, "Voronoi_volume_A3": 14.4, "Bader_charge_e": 0.01, "moment_muB": 0.03}, "top_over_its_two_ends_eV": {"r²SCAN": [0.71, 0.73]}, "top_over_the_lowest_form_eV": {"r²SCAN": 0.76}}], "lowest_route_in_any_direction": {"hops_in_a_repeat": 5, "repeat_A": 2.53, "highest_hop": 2, "migration_barrier_eV": {"r²SCAN": 0.76, "PBEsol": 0.79, "RPBE": 0.67}}}, {"defect": "V as an interstitial, or on a site beside an interstitial Cu atom", "not_calculated": "The learned potential put this defect's forms, and any routes that it found, over 1 eV above another's."}], "at_the_interface": [{"defect": "V on a site", "searched": {"PET-MAD": {"starts": 20, "forms": 4}, "r²SCAN": {"forms": 1}}, "forms": [{"form": "A", "V": {"height_A": -1.12, "neighbours_A": {"Cu": [2.41, 2.54, 2.58, 2.58, 2.59, 2.59, 2.6, 2.66, 2.67], "Ta": [2.53]}, "next_atom_beyond_those_A": 3.1, "Voronoi_volume_A3": 13.0, "from_the_nearest_Cu_site_A": 0.06, "Bader_charge_e": 0.85, "moment_muB": 1.58}, "over_the_lowest_form_eV": {"r²SCAN": 0.0}}], "lowest_form_over_the_lowest_state_of_V_here_eV": {"r²SCAN": 0.0, "PBEsol": 0.0, "RPBE": 0.0}}, {"defect": "V in place of Cu, with one Cu vacancy", "searched": {"PET-MAD": {"starts": 96, "forms": 70, "paths": 196}, "r²SCAN": {"forms": 16, "paths": 15, "further_tops_looked_at": 8}}, "forms": [{"form": "A", "V": {"height_A": -1.1, "neighbours_A": {"Cu": [2.51, 2.58, 2.58, 2.6, 2.63, 2.63, 2.7, 2.73, 2.76], "Ta": [2.6, 2.89, 3.07]}, "next_atom_beyond_those_A": 3.32, "Voronoi_volume_A3": 13.7, "from_the_nearest_Cu_site_A": 0.3, "Bader_charge_e": 0.83, "moment_muB": 1.74}, "emptiest_Cu_site_before_it_was_emptied": {"height_A": -1.16, "neighbours_A": {"Cu": [2.36, 2.48, 2.54, 2.54, 2.54, 2.55, 2.55, 2.61, 2.7], "Ta": [2.54]}, "next_atom_beyond_those_A": 3.12, "Voronoi_volume_A3": 12.6}, "nearest_atom_to_that_site_now_A": 1.53, "V_to_that_A": 3.79, "host_atoms_well_off_their_sites": 1, "over_the_lowest_form_eV": {"r²SCAN": 0.0}}, {"form": "B", "V": {"height_A": -1.08, "neighbours_A": {"Cu": [2.52, 2.56, 2.59, 2.61, 2.62, 2.66, 2.68, 2.74, 2.77], "Ta": [2.6, 2.84, 3.09]}, "next_atom_beyond_those_A": 3.37, "Voronoi_volume_A3": 13.7, "from_the_nearest_Cu_site_A": 0.35, "Bader_charge_e": 0.81, "moment_muB": 1.77}, "emptiest_Cu_site_before_it_was_emptied": {"height_A": -1.16, "neighbours_A": {"Cu": [2.36, 2.48, 2.54, 2.54, 2.54, 2.55, 2.55, 2.61, 2.7], "Ta": [2.54]}, "next_atom_beyond_those_A": 3.12, "Voronoi_volume_A3": 12.6}, "nearest_atom_to_that_site_now_A": 1.5, "V_to_that_A": 3.76, "host_atoms_well_off_their_sites": 1, "over_the_lowest_form_eV": {"r²SCAN": 0.03}}, {"form": "C", "V": {"height_A": -1.07, "neighbours_A": {"Cu": [2.48, 2.52, 2.56, 2.61, 2.65, 2.93, 2.97, 3.0, 3.04], "Ta": [2.73, 2.78, 2.89]}, "next_atom_beyond_those_A": 3.12, "Voronoi_volume_A3": 14.6, "from_the_nearest_Cu_site_A": 0.61, "Bader_charge_e": 0.79, "moment_muB": 1.89}, "emptiest_Cu_site_before_it_was_emptied": {"height_A": -1.12, "neighbours_A": {"Cu": [2.36, 2.36, 2.36, 2.57, 2.57, 2.57, 2.7, 2.7, 2.7], "Ta": [2.82, 2.82, 2.82]}, "next_atom_beyond_those_A": 3.6, "Voronoi_volume_A3": 12.3}, "nearest_atom_to_that_site_now_A": 1.61, "V_to_that_A": 1.77, "host_atoms_well_off_their_sites": 2, "over_the_lowest_form_eV": {"r²SCAN": 0.05}}, {"form": "D", "V": {"height_A": -1.08, "neighbours_A": {"Cu": [2.43, 2.53, 2.54, 2.56, 2.61, 2.62, 2.65, 2.66], "Ta": [2.57, 2.86]}, "next_atom_beyond_those_A": 3.18, "Voronoi_volume_A3": 13.8, "from_the_nearest_Cu_site_A": 0.33, "Bader_charge_e": 0.82, "moment_muB": 1.72}, "emptiest_Cu_site_before_it_was_emptied": {"height_A": -1.16, "neighbours_A": {"Cu": [2.36, 2.48, 2.54, 2.54, 2.54, 2.55, 2.55, 2.61, 2.7], "Ta": [2.54]}, "next_atom_beyond_those_A": 3.12, "Voronoi_volume_A3": 12.6}, "nearest_atom_to_that_site_now_A": 1.85, "V_to_that_A": 2.35, "over_the_lowest_form_eV": {"r²SCAN": 0.13}}, {"form": "E", "V": {"height_A": -1.15, "neighbours_A": {"Cu": [2.42, 2.51, 2.55, 2.63, 2.65, 2.66, 2.66, 2.69, 2.71], "Ta": [2.5]}, "next_atom_beyond_those_A": 3.22, "Voronoi_volume_A3": 13.4, "from_the_nearest_Cu_site_A": 0.23, "Bader_charge_e": 0.85, "moment_muB": 1.8}, "emptiest_Cu_site_before_it_was_emptied": {"height_A": -1.16, "neighbours_A": {"Cu": [2.36, 2.48, 2.54, 2.54, 2.54, 2.55, 2.55, 2.61, 2.7], "Ta": [2.54]}, "next_atom_beyond_those_A": 3.12, "Voronoi_volume_A3": 12.6}, "nearest_atom_to_that_site_now_A": 1.62, "V_to_that_A": 4.93, "over_the_lowest_form_eV": {"r²SCAN": 0.16}}, {"form": "F", "V": {"height_A": -1.09, "neighbours_A": {"Cu": [2.38, 2.47, 2.48, 2.52, 2.54, 2.65, 2.73, 2.85], "Ta": [2.61, 2.83]}, "next_atom_beyond_those_A": 3.09, "Voronoi_volume_A3": 13.4, "from_the_nearest_Cu_site_A": 0.51, "Bader_charge_e": 0.82, "moment_muB": 1.61}, "emptiest_Cu_site_before_it_was_emptied": {"height_A": -1.12, "neighbours_A": {"Cu": [2.36, 2.36, 2.36, 2.57, 2.57, 2.57, 2.7, 2.7, 2.7], "Ta": [2.82, 2.82, 2.82]}, "next_atom_beyond_those_A": 3.6, "Voronoi_volume_A3": 12.3}, "nearest_atom_to_that_site_now_A": 1.48, "V_to_that_A": 2.85, "host_atoms_well_off_their_sites": 3, "over_the_lowest_form_eV": {"r²SCAN": 0.16}}, {"form": "G", "V": {"height_A": -1.06, "neighbours_A": {"Cu": [2.44, 2.44, 2.44, 2.64, 2.64, 2.64, 2.78, 2.78, 2.78], "Ta": [2.79, 2.79, 2.79]}, "next_atom_beyond_those_A": 3.65, "Voronoi_volume_A3": 13.2, "from_the_nearest_Cu_site_A": 1.48, "moment_muB": 1.55}, "emptiest_Cu_site_before_it_was_emptied": {"height_A": -1.16, "neighbours_A": {"Cu": [2.36, 2.48, 2.54, 2.54, 2.54, 2.55, 2.55, 2.61, 2.7], "Ta": [2.54]}, "next_atom_beyond_those_A": 3.12, "Voronoi_volume_A3": 12.6}, "nearest_atom_to_that_site_now_A": 1.48, "V_to_that_A": 1.48, "host_atoms_well_off_their_sites": 7, "over_the_lowest_form_eV": {"r²SCAN": 0.21}}], "lowest_form_over_the_lowest_state_of_V_here_eV": {"r²SCAN": 0.67, "PBEsol": 0.83, "RPBE": 0.65}, "main_hops": [{"hop": 1, "between_forms": ["one that isn't listed", "one that isn't listed"], "atoms_that_move_A": [["Cu", 1.48], ["V", 1.38], ["Cu", 1.36], ["Cu", 1.25], ["Cu", 1.19], ["Cu", 1.07], ["Cu", 0.96]], "V_at_the_top": {"height_A": -1.06, "neighbours_A": {"Cu": [2.46, 2.52, 2.53, 2.6, 2.66, 2.67, 2.72, 2.96, 3.07], "Ta": [2.66, 2.71]}, "next_atom_beyond_those_A": 3.2, "Voronoi_volume_A3": 14.3, "Bader_charge_e": 0.84, "moment_muB": 1.77}, "top_over_the_lowest_form_eV": {"r²SCAN": 0.56}}, {"hop": 2, "between_forms": ["F", "G"], "atoms_that_move_A": [["Cu", 1.16], ["V", 1.01], ["Cu", 0.98], ["Cu", 0.85]], "V_at_the_top": {"height_A": -1.05, "neighbours_A": {"Cu": [2.4, 2.45, 2.51, 2.55, 2.61, 2.62, 2.87, 2.97], "Ta": [2.68, 2.7]}, "next_atom_beyond_those_A": 3.13, "Voronoi_volume_A3": 14.0, "Bader_charge_e": 0.83, "moment_muB": 1.7}, "top_over_its_two_ends_eV": {"r²SCAN": [0.41, 0.36]}}, {"hop": 3, "between_forms": ["one that isn't listed", "one that isn't listed"], "atoms_that_move_A": [["Cu", 2.76], ["Cu", 1.9]], "Cu_at_the_top": {"height_A": -1.12, "neighbours_A": {"Cu": [2.29, 2.32, 2.42, 2.42, 2.53, 2.69], "Ta": [2.62, 2.86]}, "next_atom_beyond_those_A": 2.99, "Voronoi_volume_A3": 13.5, "Bader_charge_e": -0.24, "moment_muB": 0.0}}, {"hop": 4, "between_forms": ["D", "E"], "atoms_that_move_A": [["Cu", 2.53], ["Cu", 0.94]], "Cu_at_the_top": {"height_A": -1.12, "neighbours_A": {"Cu": [2.31, 2.34, 2.44, 2.57, 2.64, 2.65], "Ta": [2.68, 2.76]}, "next_atom_beyond_those_A": 3.02, "Voronoi_volume_A3": 14.3, "Bader_charge_e": -0.19, "moment_muB": 0.0}, "top_over_its_two_ends_eV": {"r²SCAN": [0.48, 0.44]}}], "lowest_route_along_[-101]": {"highest_hop": 4}, "lowest_route_along_[1-21]": {"highest_hop": 4}}, {"defect": "V as an interstitial, or on a site beside an interstitial Cu atom", "no_result": "No form of it was relaxed at the interface in an otherwise unchanged host."}], "result": {"in the perfect crystal": {"carried_in_r²SCAN_by": "V in place of Cu, with one Cu vacancy", "activation_energy_eV": {"r²SCAN": 1.91, "PBEsol": 2.03, "RPBE": 1.66}}, "along [-101]": {"carried_in_r²SCAN_by": "V in place of Cu, with one Cu vacancy", "activation_energy_eV": {"r²SCAN": 1.27, "PBEsol": 1.47, "RPBE": 1.12}}, "along [1-21]": {"carried_in_r²SCAN_by": "V in place of Cu, with one Cu vacancy", "activation_energy_eV": {"r²SCAN": 1.27, "PBEsol": 1.47, "RPBE": 1.12}}, "segregation_energy_eV_negative_if_bound": {"r²SCAN": -0.5, "PBEsol": -0.57, "RPBE": -0.51}, "easiest_top_over_the_lowest_state_in_the_perfect_crystal_eV": {"r²SCAN": 0.77, "PBEsol": 0.9, "RPBE": 0.6}, "with_the_segregation_energy_counted": {"about": "That difference plus the segregation energy is the change in the activation energy of the flux of V, while it's dilute and in equilibrium with the perfect crystal. A strongly bound one soon fills its sites, and then gains less.", "easiest_direction_less_the_perfect_crystal_eV": {"r²SCAN": -1.14, "PBEsol": -1.13, "RPBE": -1.06}, "agreement": "The methods agree on the sign. In r²SCAN, PBEsol and RPBE that flux has a lower activation energy along the interface. They span 0.08 eV, or 7% of the largest."}, "log10_rates": {"about": "The common logarithm of (kT/h) exp(−E/kT), per second, with that activation energy as E. The prefactor is assumed, and entropies and correlation are left out, so it may be off by a few powers of ten.", "at_100_C": {"easiest direction": {"r²SCAN": -4.3, "PBEsol": -7.0, "RPBE": -2.2, "spread": 4.8}, "perfect crystal": {"r²SCAN": -12.9, "PBEsol": -14.5, "RPBE": -9.5, "spread": 5.0}}, "at_400_C": {"easiest direction": {"r²SCAN": 3.6, "PBEsol": 2.1, "RPBE": 4.8, "spread": 2.7}, "perfect crystal": {"r²SCAN": -1.2, "PBEsol": -2.1, "RPBE": 0.7, "spread": 2.8}}}}, "structures": {"of": "V in place of Cu, with one Cu vacancy, at the interface, relaxed in r²SCAN", "cell_A": [[7.5849, 4.3791, 0.0], [-7.5849, 4.3791, 0.0], [0.0, 0.0, 25.7241]], "interface_at_z_A": 12.86, "symbols": "N N N Ta Ta Ta N N N Ta Ta Ta N N N Ta Ta Ta Cu Cu Cu Cu Cu Cu Cu Cu Cu Cu Cu Cu Ta Ta Ta N N N Ta Ta Ta N N N Ta Ta Ta Ta Ta Ta N N N Ta Ta Ta N N N Ta Ta Ta Ta Ta Ta N N N Ta Ta Ta N N N Ta Ta Ta Cu Cu Cu Cu Cu Cu Cu Cu Cu Cu Cu Cu Cu Cu Cu Cu Cu Cu Cu Cu Cu Cu Cu Cu Cu Cu Cu Cu Cu Cu Cu Cu Cu Cu Cu Cu Cu Cu Cu Cu Cu Cu Cu Cu Cu Cu Cu Cu Cu Cu Cu Cu Cu Cu Cu Cu Cu Cu Cu Cu Cu Cu Cu Cu Cu Cu Cu Cu Cu Cu V", "lowest_form_A": [[2.48, 4.38, 21.23], [2.49, 1.46, 21.23], [-0.05, 2.93, 21.23], [1.62, 0.02, 22.7], [4.19, 1.46, 22.7], [1.63, 2.9, 22.7], [-0.05, 8.76, 21.23], [-0.04, 5.84, 21.23], [-2.58, 7.31, 21.23], [-0.9, 4.4, 22.7], [1.66, 5.84, 22.7], [-0.9, 7.28, 22.7], [5.01, 8.76, 21.23], [5.01, 5.84, 21.23], [2.48, 7.31, 21.23], [4.15, 4.4, 22.7], [6.72, 5.84, 22.7], [4.15, 7.28, 22.7], [0.8, 1.46, 24.98], [-0.38, 3.5, 25.01], [2.15, 3.8, 25.01], [3.15, 1.46, 25.01], [-1.73, 5.84, 24.98], [-2.91, 7.88, 25.01], [-0.38, 8.18, 25.01], [0.62, 5.84, 25.01], [3.32, 5.84, 24.98], [2.14, 7.88, 25.01], [4.68, 8.18, 25.01], [5.68, 5.84, 25.01], [1.59, 0.01, 14.0], [4.17, 1.47, 14.01], [1.59, 2.9, 14.03], [2.45, 4.37, 15.5], [2.46, 1.46, 15.48], [-0.09, 2.91, 15.46], [1.62, 0.0, 16.9], [4.15, 1.46, 16.91], [1.62, 2.92, 16.91], [5.0, 0.0, 18.36], [2.47, 1.46, 18.36], [-0.06, 2.92, 18.35], [1.63, 0.0, 19.8], [4.16, 1.46, 19.8], [1.63, 2.92, 19.8], [-0.92, 4.39, 14.01], [1.66, 5.83, 14.01], [-0.92, 7.28, 14.02], [-0.08, 8.77, 15.45], [-0.06, 5.84, 15.48], [-2.59, 7.3, 15.5], [-0.91, 4.38, 16.9], [1.62, 5.84, 16.91], [-0.9, 7.3, 16.91], [2.47, 4.38, 18.36], [-0.06, 5.84, 18.36], [-2.59, 7.3, 18.36], [-0.9, 4.38, 19.8], [1.63, 5.84, 19.8], [-0.9, 7.3, 19.8], [4.12, 4.37, 14.06], [6.65, 5.83, 13.9], [4.12, 7.3, 14.04], [4.99, 8.76, 15.48], [4.99, 5.84, 15.48], [2.45, 7.31, 15.49], [4.15, 4.38, 16.92], [6.67, 5.84, 16.88], [4.15, 7.3, 16.91], [7.52, 4.38, 18.35], [5.0, 5.84, 18.35], [2.47, 7.3, 18.36], [4.16, 4.38, 19.81], [6.69, 5.84, 19.8], [4.16, 7.3, 19.8], [2.09, 0.7, 1.38], [0.89, 2.92, 1.37], [3.37, 2.92, 1.36], [4.63, 0.77, 1.38], [3.42, 0.0, 3.44], [2.16, 2.18, 3.44], [-0.37, 2.2, 3.44], [0.88, -0.0, 3.45], [0.94, 1.46, 5.52], [-0.32, 3.66, 5.5], [2.2, 3.65, 5.5], [3.47, 1.46, 5.5], [2.26, 0.72, 7.58], [0.98, 2.93, 7.56], [3.51, 2.93, 7.56], [4.77, 0.73, 7.59], [3.55, -0.06, 9.65], [2.26, 2.23, 9.6], [-0.23, 2.17, 9.65], [1.08, -0.01, 9.68], [3.39, 1.36, 11.62], [1.06, 1.49, 11.74], [-0.17, 3.51, 11.74], [-0.44, 5.08, 1.38], [-1.64, 7.29, 1.37], [0.85, 7.3, 1.37], [2.1, 5.15, 1.37], [0.89, 4.38, 3.43], [-0.37, 6.56, 3.44], [-2.9, 6.58, 3.44], [-1.64, 4.38, 3.44], [-1.6, 5.85, 5.5], [-2.85, 8.04, 5.51], [-0.32, 8.03, 5.53], [0.94, 5.84, 5.51], [-0.29, 5.13, 7.56], [-1.56, 7.31, 7.58], [1.0, 7.29, 7.6], [2.25, 5.1, 7.58], [1.0, 4.38, 9.62], [-0.3, 6.63, 9.63], [-2.81, 6.56, 9.66], [-1.48, 4.4, 9.65], [-0.09, 8.18, 11.77], [0.76, 5.84, 11.65], [-1.57, 5.84, 11.74], [-2.58, 7.92, 11.78], [4.62, 5.08, 1.38], [3.42, 7.29, 1.37], [5.9, 7.3, 1.37], [7.16, 5.15, 1.38], [5.95, 4.38, 3.44], [4.69, 6.56, 3.44], [2.16, 6.58, 3.44], [3.42, 4.38, 3.44], [3.47, 5.84, 5.51], [2.2, 8.03, 5.51], [4.73, 8.03, 5.52], [6.01, 5.84, 5.51], [4.8, 5.13, 7.58], [3.51, 7.29, 7.59], [6.05, 7.31, 7.58], [7.32, 5.1, 7.61], [6.1, 4.42, 9.72], [4.86, 6.61, 9.65], [2.3, 6.49, 9.71], [3.63, 4.4, 9.63], [4.95, 8.12, 11.76], [4.15, 5.81, 11.82], [2.47, 7.68, 11.82], [2.43, 3.88, 11.77]], "top_of_the_easiest_route_A": [[2.48, 4.38, 21.23], [2.49, 1.46, 21.23], [-0.05, 2.93, 21.23], [1.62, 0.02, 22.7], [4.19, 1.46, 22.7], [1.63, 2.9, 22.7], [-0.05, 8.76, 21.23], [-0.04, 5.84, 21.23], [-2.58, 7.31, 21.23], [-0.9, 4.4, 22.7], [1.66, 5.84, 22.7], [-0.9, 7.28, 22.7], [5.01, 8.76, 21.23], [5.01, 5.84, 21.23], [2.48, 7.31, 21.23], [4.15, 4.4, 22.7], [6.72, 5.84, 22.7], [4.15, 7.28, 22.7], [0.8, 1.46, 24.98], [-0.38, 3.5, 25.01], [2.15, 3.8, 25.01], [3.15, 1.46, 25.01], [-1.73, 5.84, 24.98], [-2.91, 7.88, 25.01], [-0.38, 8.18, 25.01], [0.62, 5.84, 25.01], [3.32, 5.84, 24.98], [2.14, 7.88, 25.01], [4.68, 8.18, 25.01], [5.68, 5.84, 25.01], [1.63, 0.03, 14.01], [4.19, 1.47, 14.02], [1.67, 2.89, 14.08], [2.49, 4.39, 15.5], [2.5, 1.45, 15.51], [-0.04, 2.93, 15.49], [1.64, 0.0, 16.91], [4.18, 1.46, 16.91], [1.64, 2.92, 16.93], [5.02, 0.0, 18.35], [2.49, 1.46, 18.36], [-0.04, 2.93, 18.36], [1.64, 0.0, 19.8], [4.17, 1.46, 19.8], [1.64, 2.92, 19.81], [-0.82, 4.38, 13.96], [1.68, 5.84, 13.99], [-0.91, 7.28, 13.99], [-0.05, 8.76, 15.48], [-0.03, 5.85, 15.46], [-2.58, 7.31, 15.49], [-0.88, 4.38, 16.89], [1.64, 5.85, 16.9], [-0.88, 7.3, 16.9], [2.48, 4.39, 18.36], [-0.04, 5.84, 18.35], [-2.57, 7.3, 18.36], [-0.89, 4.38, 19.8], [1.64, 5.84, 19.8], [-0.89, 7.3, 19.8], [4.16, 4.39, 14.03], [6.7, 5.84, 14.04], [4.18, 7.32, 13.96], [5.04, 8.76, 15.45], [5.01, 5.86, 15.47], [2.49, 7.32, 15.46], [4.17, 4.39, 16.91], [6.7, 5.84, 16.91], [4.18, 7.31, 16.89], [7.54, 4.38, 18.36], [5.01, 5.85, 18.35], [2.49, 7.3, 18.35], [4.17, 4.38, 19.8], [6.7, 5.84, 19.8], [4.17, 7.3, 19.8], [2.01, 0.69, 1.37], [0.81, 2.91, 1.38], [3.3, 2.92, 1.36], [4.55, 0.76, 1.37], [3.28, -0.02, 3.44], [2.02, 2.17, 3.44], [-0.5, 2.18, 3.44], [0.75, -0.02, 3.45], [0.74, 1.44, 5.52], [-0.53, 3.63, 5.51], [2.0, 3.63, 5.51], [3.26, 1.44, 5.5], [2.01, 0.71, 7.59], [0.71, 2.89, 7.59], [3.24, 2.9, 7.57], [4.5, 0.69, 7.55], [3.26, -0.06, 9.73], [1.94, 2.21, 9.67], [-0.61, 2.13, 9.65], [0.8, -0.0, 9.66], [2.81, 1.35, 11.82], [0.42, 1.95, 11.81], [-0.52, 5.07, 1.37], [-1.71, 7.28, 1.37], [0.78, 7.29, 1.37], [2.02, 5.14, 1.37], [0.75, 4.37, 3.44], [-0.5, 6.55, 3.44], [-3.04, 6.56, 3.44], [-1.78, 4.36, 3.44], [-1.8, 5.81, 5.49], [-3.06, 8.01, 5.5], [-0.52, 8.0, 5.52], [0.74, 5.82, 5.52], [-0.55, 5.09, 7.55], [-1.82, 7.26, 7.56], [0.72, 7.27, 7.62], [1.98, 5.08, 7.61], [0.62, 4.34, 9.67], [-0.61, 6.55, 9.67], [-3.13, 6.48, 9.61], [-1.84, 4.35, 9.57], [-0.07, 8.29, 11.81], [0.35, 5.88, 11.78], [-2.05, 5.56, 11.72], [-3.12, 7.65, 11.73], [4.54, 5.07, 1.37], [3.34, 7.29, 1.38], [5.83, 7.29, 1.37], [7.08, 5.14, 1.37], [5.81, 4.36, 3.44], [4.55, 6.54, 3.45], [2.02, 6.56, 3.45], [3.27, 4.37, 3.45], [3.27, 5.82, 5.53], [2.0, 8.0, 5.53], [4.52, 8.0, 5.51], [5.8, 5.81, 5.51], [4.53, 5.08, 7.57], [3.24, 7.26, 7.63], [5.77, 7.26, 7.56], [7.06, 5.07, 7.58], [5.81, 4.28, 9.62], [4.52, 6.54, 9.68], [1.94, 6.46, 9.73], [3.3, 4.34, 9.64], [5.79, 7.62, 11.74], [5.67, 5.32, 11.76], [3.43, 5.74, 11.75], [2.29, 7.72, 11.8], [1.93, 3.9, 11.77]]}, "run_times": ["search for forms and paths on the learned potential PET-MAD, 28 runs (107 to 148 atoms): 1 to 2,191 s each on 8 vCPUs (AMD EPYC, AMD EPYC 9755, Intel Xeon).", "search for forms and paths on the learned potential PET-MAD, 3 runs (146 to 148 atoms): 2 to 2,313 s each on 16 vCPUs (AMD EPYC 9755, Intel Xeon 6975P-C).", "force constants on the learned potential PET-MAD, from which DFT's optimiser starts, 27 runs (146 to 148 atoms): 50 to 166 s each on 8 vCPUs (AMD EPYC 9755).", "r²SCAN relaxations of forms, paths and saddles in the DFT code, 33 runs (146 to 148 atoms): 19 to 312 s each on one H100.", "r²SCAN single point, with a search for lower electronic states, in the DFT code, 20 runs (107 to 147 atoms): 34 to 56 s each on one H100.", "PBEsol stresses of the perfect crystal, for its lattice, in the DFT code (1 atoms): 4 s on 16 vCPUs (AMD EPYC).", "PBEsol single point, with a search for lower electronic states, in the DFT code, 10 runs (107 to 147 atoms): 24 to 51 s each on one H100.", "RPBE stresses of the perfect crystal, for its lattice, in the DFT code (1 atoms): 5 s on 16 vCPUs (AMD EPYC).", "RPBE single point, with a search for lower electronic states, in the DFT code, 10 runs (107 to 147 atoms): 26 to 41 s each on one H100.", "r²SCAN single point, with a search for lower electronic states, in the DFT code (147 atoms): 59 s on one H200.", "PBEsol single point, with a search for lower electronic states, in the DFT code (147 atoms): 34 s on one H200.", "RPBE single point, with a search for lower electronic states, in the DFT code (147 atoms): 35 s on one H200.", "r²SCAN relaxations of forms, paths and saddles in the DFT code, 15 runs (107 to 108 atoms): 212 to 1,698 s each on 16 vCPUs (AMD EPYC 9755, Intel Xeon 6975P-C, Intel Xeon Platinum 8375C, Intel Xeon Platinum 8488C)."]}